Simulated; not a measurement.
{"material": "monolayer WSSe (S side down) on NiTe₂", "family": "contacts to monolayer semiconductors", "design": {"channel": "S-down-WSSe", "contact": "NiTe2", "face": null}, "system": "monolayer WSSe (S side down) on NiTe₂", "channel": "WSSe (S side down)", "contact": "NiTe₂", "contact_structure": "1T", "contact_face": "(0001)", "method": "One unstrained sheet on a slab of the contact, relaxed in r²SCAN+rVV10 by our DFT code, with 0.1 eV of Gaussian smearing, from a structure that the learned potential PET-MAD had chosen and relaxed. The free sheet's HSE06 band edges, with spin–orbit shifts from r²SCAN in VASP, are placed by the electrostatic potential at the sheet's innermost atoms. The values are the cells' weighted mean.", "check_against_measurements": {"summary": "Against published spectra of 18 monolayers on clean conductors (such as those of Bruix et al.), hole barriers were 0.20 eV off (root mean square, and 0.64 at worst), and the change from one channel to another 0.13 eV off, while three monolayer transistors' electron barriers (Xing et al. and Liu et al.) were 0.16 to 0.63 eV under the calculated ones. The change from one contact to another is much less sure: in those spectra it was 0.23 eV off, no better than predicting no change (0.20), and in devices, mostly of thicker flakes that were calculated as one sheet, it was 0.34 eV off against 0.42, a gain that rests on one laboratory's series, with only 5 of 14 large calculated changes measured at half their size or more. One more measured contact gave no result, as its relaxation didn't settle. A later comparison, with one spectrum each of MoSSe, WSSe, PtTe₂, phosphorene, arsenene and PbI₂ (such as that of Sakano et al.), was worse: their hole barriers were 0.38 eV off (0.73 for phosphorene), and a change of channel 0.41 eV, against 0.73 for predicting none. Beyond those, only the dichalcogenides of Mo and W, PtSe₂, InSe and GaSe were compared. The other properties, the metallic compounds and most of the other contacts weren't.", "properties": {"electron barrier": {"bar": "missed, with an error of 0.23 eV in a change of contact in spectra, against 0.20 for predicting no change, though it met the bar in devices and, over all the spectra, for a change of channel", "least_change_taken_as_resolved": "0.45 eV"}, "hole barrier": {"bar": "missed, with an error of 0.23 eV in a change of contact in spectra, against 0.20 for predicting no change, though it met the bar in devices and, over all the spectra, for a change of channel", "least_change_taken_as_resolved": "0.45 eV"}}, "failed": {"a barrier's change between two contacts, against spectra": "an error in a change of 0.23 eV, against a bar of 0.40 and 0.20 for predicting no change, though it beat that against devices"}}, "limits": "This is an ideal, clean and static contact to an undoped sheet, unlike a metal that is evaporated straight onto one. The free sheet's edges are moved rigidly, which leaves out the contact's screening of the gap and the mixing of their states. Barriers read from transistors can be far lower. Only pure Fe, Co and Ni have spin, and no charge density wave is looked for, though a contact's free top layer can relax into one. The sheet can shift one thin slab's work function by up to about 0.3 eV.", "notes": ["its edges are moved with the potential at its middle, so once carriers enter a band that lies on one side, the barriers can be off by about 0.3 eV"], "definitions": "The electron barrier is the sheet's conduction edge less the Fermi level, and the hole barrier the Fermi level less its valence edge. The spacing is between the two facing planes of atoms. The work of separation parts the two without letting either relax.", "free_sheet": {"structure": "Janus 2H", "lattice_A": [3.233, 3.233], "ionisation_energy_eV": 5.964, "electron_affinity_eV": 4.034}, "values": {"electron_barrier_eV": 0.655, "hole_barrier_eV": 1.275, "work_function_of_slab_underside_eV": 4.656, "vacuum_level_change_on_adding_sheet_eV": -0.667, "rigid_work_of_separation_J_per_m2": 0.294, "spacing_between_outer_planes_A": 3.455}, "cells": [{"contact_thickness": "2 layers", "contact_strains": [0.0091, 0.0091], "area_A2": 117.67, "weight": 0.77, "values": {"electron_barrier_eV": 0.651, "hole_barrier_eV": 1.279, "work_function_of_slab_underside_eV": 4.66, "vacuum_level_change_on_adding_sheet_eV": -0.674, "rigid_work_of_separation_J_per_m2": 0.294, "spacing_between_outer_planes_A": 3.439}, "largest_force_eV_per_A": 0.025, "structure_from_learned_potential": {"cell_A": [[-3.233, 11.199, 0.0], [-8.082, -8.4, 0.0], [0.0, 0.0, 28.537]], "symbols": ["W", "S", "Se", "W", "S", "Se", "W", "S", "Se", "W", "S", "Se", "W", "S", "Se", "W", "S", "Se", "W", "S", "Se", "W", "S", "Se", "W", "S", "Se", "W", "S", "Se", "W", "S", "Se", "W", "S", "Se", "W", "S", "Se", "Te", "Te", "Te", "Te", "Te", "Te", "Te", "Te", "Te", "Ni", "Ni", "Ni", "Ni", "Ni", "Ni", "Ni", "Ni", "Ni", "Te", "Te", "Te", "Te", "Te", "Te", "Te", "Te", "Te", "Te", "Te", "Te", "Te", "Te", "Te", "Te", "Te", "Te", "Ni", "Ni", "Ni", "Ni", "Ni", "Ni", "Ni", "Ni", "Ni", "Te", "Te", "Te", "Te", "Te", "Te", "Te", "Te", "Te"], "positions_A": [[-9.514, 3.728, 19.837], [-9.524, 5.586, 18.3], [-9.514, 5.6, 21.524], [-11.137, 6.524, 19.82], [-11.132, 8.386, 18.279], [-11.129, 8.396, 21.508], [-12.745, 9.326, 19.809], [-12.738, 11.201, 18.293], [-12.736, 11.187, 21.518], [-7.9, 6.524, 19.812], [-7.895, 8.387, 18.276], [-7.9, 8.39, 21.507], [-9.514, 9.324, 19.804], [-9.511, 11.194, 18.275], [-9.508, 11.188, 21.507], [-11.124, 12.13, 19.817], [-11.135, 14.002, 18.299], [-11.12, 13.992, 21.522], [-6.277, 9.317, 19.814], [-6.268, 11.18, 18.291], [-6.286, 11.182, 21.518], [-7.894, 12.121, 19.809], [-7.897, 13.987, 18.279], [-7.895, 13.988, 21.507], [-9.512, 14.927, 19.813], [-9.515, 16.794, 18.279], [-9.511, 16.792, 21.508], [-3.041, 9.322, 19.831], [-3.041, 11.19, 18.32], [-3.046, 11.188, 21.537], [-4.665, 12.118, 19.833], [-4.665, 13.974, 18.298], [-4.669, 13.993, 21.521], [-6.282, 14.921, 19.811], [-6.275, 16.786, 18.276], [-6.279, 16.79, 21.506], [-7.894, 17.722, 19.809], [-7.88, 19.591, 18.292], [-7.897, 19.582, 21.516], [-2.168, 7.448, 14.982], [-4.835, 4.67, 14.977], [-1.06, 3.758, 14.98], [-7.53, 1.848, 14.982], [-3.774, 0.968, 14.988], [-0.001, 0.007, 14.956], [-6.452, -1.866, 15.0], [-5.925, 8.403, 14.987], [-8.572, 5.597, 14.98], [-2.685, 5.285, 13.666], [-5.386, 2.495, 13.675], [-1.613, 1.574, 13.684], [-8.079, -0.327, 13.696], [-4.302, -1.231, 13.703], [-3.77, 9.019, 13.682], [-6.977, -4.044, 13.698], [-6.442, 6.228, 13.671], [-9.143, 3.418, 13.69], [-8.602, -2.502, 12.413], [-3.233, 3.113, 12.397], [-7.527, -6.218, 12.416], [-5.928, 0.312, 12.419], [-2.15, -0.61, 12.415], [-9.688, 1.239, 12.415], [-4.828, -3.408, 12.418], [-4.292, 6.848, 12.393], [-6.999, 4.054, 12.401], [-2.155, 7.466, 9.582], [-4.85, 4.666, 9.582], [-1.078, 3.733, 9.582], [-7.544, 1.867, 9.582], [-3.772, 0.933, 9.582], [0.0, 0.0, 9.582], [-6.466, -1.867, 9.582], [-5.927, 8.4, 9.582], [-8.621, 5.6, 9.582], [-2.694, 5.289, 8.313], [-5.388, 2.489, 8.313], [-1.616, 1.556, 8.313], [-8.082, -0.311, 8.313], [-4.311, -1.244, 8.313], [-3.772, 9.022, 8.313], [-7.005, -4.044, 8.313], [-6.466, 6.222, 8.313], [-9.16, 3.422, 8.313], [-8.621, -2.489, 7.0], [-3.233, 3.111, 7.0], [-7.544, -6.222, 7.0], [-5.927, 0.311, 7.0], [-2.155, -0.622, 7.0], [-9.699, 1.244, 7.0], [-4.85, -3.422, 7.0], [-4.311, 6.844, 7.0], [-7.005, 4.044, 7.0]]}, "structure_after_dft": {"cell_A": [[-3.233, 11.199, 0.0], [-8.082, -8.4, 0.0], [0.0, 0.0, 28.537]], "symbols": ["W", "S", "Se", "W", "S", "Se", "W", "S", "Se", "W", "S", "Se", "W", "S", "Se", "W", "S", "Se", "W", "S", "Se", "W", "S", "Se", "W", "S", "Se", "W", "S", "Se", "W", "S", "Se", "W", "S", "Se", "W", "S", "Se", "Te", "Te", "Te", "Te", "Te", "Te", "Te", "Te", "Te", "Ni", "Ni", "Ni", "Ni", "Ni", "Ni", "Ni", "Ni", "Ni", "Te", "Te", "Te", "Te", "Te", "Te", "Te", "Te", "Te", "Te", "Te", "Te", "Te", "Te", "Te", "Te", "Te", "Te", "Ni", "Ni", "Ni", "Ni", "Ni", "Ni", "Ni", "Ni", "Ni", "Te", "Te", "Te", "Te", "Te", "Te", "Te", "Te", "Te"], "positions_A": [[-9.508, 3.722, 19.888], [-9.522, 5.58, 18.349], [-9.509, 5.595, 21.574], [-11.131, 6.518, 19.871], [-11.128, 8.379, 18.326], [-11.125, 8.391, 21.557], [-12.739, 9.32, 19.856], [-12.735, 11.198, 18.338], [-12.731, 11.18, 21.566], [-7.895, 6.519, 19.861], [-7.891, 8.382, 18.323], [-7.894, 8.385, 21.556], [-9.508, 9.319, 19.854], [-9.508, 11.189, 18.322], [-9.502, 11.182, 21.556], [-11.119, 12.123, 19.866], [-11.134, 13.997, 18.345], [-11.113, 13.987, 21.571], [-6.272, 9.312, 19.862], [-6.262, 11.177, 18.338], [-6.281, 11.176, 21.566], [-7.888, 12.115, 19.857], [-7.893, 13.981, 18.321], [-7.89, 13.983, 21.553], [-9.507, 14.921, 19.858], [-9.514, 16.788, 18.322], [-9.505, 16.787, 21.554], [-3.036, 9.317, 19.879], [-3.035, 11.186, 18.367], [-3.041, 11.181, 21.586], [-4.658, 12.112, 19.882], [-4.658, 13.967, 18.343], [-4.666, 13.988, 21.57], [-6.276, 14.915, 19.856], [-6.271, 16.782, 18.318], [-6.275, 16.784, 21.551], [-7.889, 17.717, 19.852], [-7.876, 19.589, 18.334], [-7.892, 19.575, 21.563], [-2.181, 7.444, 14.897], [-4.85, 4.665, 14.9], [-1.08, 3.748, 14.89], [-7.546, 1.845, 14.897], [-3.792, 0.953, 14.899], [-0.02, -0.002, 14.872], [-6.467, -1.872, 14.914], [-5.942, 8.398, 14.898], [-8.596, 5.597, 14.891], [-2.702, 5.283, 13.581], [-5.402, 2.488, 13.59], [-1.63, 1.563, 13.592], [-8.093, -0.326, 13.608], [-4.321, -1.239, 13.604], [-3.785, 9.016, 13.592], [-6.999, -4.045, 13.601], [-6.463, 6.222, 13.586], [-9.162, 3.415, 13.604], [-8.622, -2.499, 12.326], [-3.25, 3.108, 12.314], [-7.547, -6.222, 12.333], [-5.943, 0.306, 12.332], [-2.169, -0.62, 12.329], [-9.704, 1.233, 12.333], [-4.849, -3.415, 12.329], [-4.313, 6.841, 12.311], [-7.013, 4.045, 12.323], [-2.155, 7.466, 9.592], [-4.85, 4.666, 9.592], [-1.078, 3.733, 9.592], [-7.544, 1.867, 9.592], [-3.772, 0.933, 9.592], [0.0, 0.0, 9.592], [-6.466, -1.867, 9.592], [-5.927, 8.4, 9.592], [-8.621, 5.6, 9.592], [-2.694, 5.289, 8.32], [-5.388, 2.489, 8.32], [-1.616, 1.556, 8.32], [-8.082, -0.311, 8.32], [-4.311, -1.244, 8.32], [-3.772, 9.022, 8.32], [-7.005, -4.044, 8.32], [-6.466, 6.222, 8.32], [-9.16, 3.422, 8.32], [-8.621, -2.489, 7.012], [-3.233, 3.111, 7.012], [-7.544, -6.222, 7.012], [-5.927, 0.311, 7.012], [-2.155, -0.622, 7.012], [-9.699, 1.244, 7.012], [-4.85, -3.422, 7.012], [-4.311, 6.844, 7.012], [-7.005, 4.044, 7.012]]}}, {"contact_thickness": "2 layers", "contact_strains": [-0.0305, -0.0305], "area_A2": 36.21, "weight": 0.23, "values": {"electron_barrier_eV": 0.667, "hole_barrier_eV": 1.263, "work_function_of_slab_underside_eV": 4.643, "vacuum_level_change_on_adding_sheet_eV": -0.641, "rigid_work_of_separation_J_per_m2": 0.295, "spacing_between_outer_planes_A": 3.508}, "largest_force_eV_per_A": 0.008, "structure_from_learned_potential": {"cell_A": [[6.466, 0.0, 0.0], [-3.233, 5.6, 0.0], [0.0, 0.0, 29.104]], "symbols": ["W", "S", "Se", "W", "S", "Se", "W", "S", "Se", "W", "S", "Se", "Te", "Te", "Te", "Ni", "Ni", "Ni", "Te", "Te", "Te", "Te", "Te", "Te", "Ni", "Ni", "Ni", "Te", "Te", "Te"], "positions_A": [[-0.253, 0.721, 20.404], [-0.253, 2.583, 18.879], [-0.253, 2.589, 22.103], [-1.868, 3.526, 20.406], [-1.861, 5.39, 18.876], [-1.868, 5.392, 22.103], [2.982, 0.726, 20.405], [2.978, 2.597, 18.886], [2.98, 2.593, 22.103], [1.359, 3.527, 20.406], [1.363, 5.392, 18.87], [1.364, 5.392, 22.104], [-0.004, -0.0, 15.471], [3.258, 1.848, 15.453], [0.02, 3.751, 15.464], [1.088, 1.864, 14.08], [-2.143, 3.734, 14.077], [4.326, -0.004, 14.05], [-1.062, 1.872, 12.704], [2.171, 3.725, 12.702], [2.161, 0.001, 12.706], [0.0, 0.0, 9.768], [3.233, 1.867, 9.768], [0.0, 3.733, 9.768], [1.078, 1.867, 8.405], [-2.155, 3.733, 8.405], [4.311, 0.0, 8.405], [-1.078, 1.867, 7.0], [2.155, 3.733, 7.0], [2.155, 0.0, 7.0]]}, "structure_after_dft": {"cell_A": [[6.466, 0.0, 0.0], [-3.233, 5.6, 0.0], [0.0, 0.0, 29.104]], "symbols": ["W", "S", "Se", "W", "S", "Se", "W", "S", "Se", "W", "S", "Se", "Te", "Te", "Te", "Ni", "Ni", "Ni", "Te", "Te", "Te", "Te", "Te", "Te", "Ni", "Ni", "Ni", "Te", "Te", "Te"], "positions_A": [[-0.257, 0.727, 20.391], [-0.259, 2.59, 18.863], [-0.258, 2.594, 22.09], [-1.873, 3.531, 20.392], [-1.869, 5.397, 18.861], [-1.872, 5.397, 22.09], [2.976, 0.734, 20.392], [2.972, 2.604, 18.868], [2.974, 2.6, 22.091], [1.356, 3.532, 20.393], [1.356, 5.398, 18.856], [1.358, 5.398, 22.09], [-0.011, -0.01, 15.359], [3.251, 1.834, 15.345], [0.021, 3.741, 15.356], [1.085, 1.855, 13.986], [-2.146, 3.723, 13.989], [4.321, -0.012, 13.956], [-1.066, 1.862, 12.653], [2.168, 3.716, 12.65], [2.158, -0.011, 12.654], [0.0, 0.0, 9.838], [3.233, 1.867, 9.838], [0.0, 3.733, 9.838], [1.078, 1.867, 8.51], [-2.155, 3.733, 8.51], [4.311, 0.0, 8.51], [-1.078, 1.867, 7.131], [2.155, 3.733, 7.131], [2.155, 0.0, 7.131]]}}], "notes_on_the_results": {"notes": ["the sheet is polar, so its ionisation energy and affinity are those of the side that faces the contact; on the free sheet's far side the vacuum level differs from that side's by −0.71 eV, in r²SCAN"]}, "run_times": ["starting structure from the learned potential PET-MAD, 2 runs (30 to 93 atoms): 19 to 49 s each on 16 vCPUs (AMD EPYC, Intel Xeon).", "r²SCAN+rVV10 relaxation in our DFT code, 2 runs (30 to 93 atoms): 196 to 1,587 s each on 16 vCPUs (AMD EPYC, Intel Xeon).", "r²SCAN+rVV10 single point in our DFT code (93 atoms): 125 s on 60 vCPUs (AMD EPYC).", "r²SCAN+rVV10 single points on the whole and its two parts in our DFT code, 2 runs (30 to 93 atoms): 68 to 322 s each on 16 vCPUs (AMD EPYC).", "r²SCAN+rVV10 single point in our DFT code (30 atoms): 115 s on 16 vCPUs (AMD EPYC)."]}